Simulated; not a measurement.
{"formula": "Sr2Pt4Bi3Sb", "space_group": "P-4m2", "property": "band gap", "method": {"name": "HSE06, without phonons or spin–orbit coupling, but for the values that name the coupling", "program": "dft", "known_error": "In our tests HSE06 closed several narrow gaps, of up to 0.3 eV, and an optical one of 0.75 eV. A zero can also be false where the real crystal has a lower symmetry."}, "values": {"band_gap_eV": 0.0, "band_gap_with_spin_orbit_eV": 0.0}, "structure": {"cell": {"a": 4.847, "c": 10.555}, "sites": [["Sr", "2g", 0, 0.5, 0.2388], ["Pt", "1a", 0, 0, 0], ["Pt", "1b", 0.5, 0.5, 0], ["Pt", "2g", 0, 0.5, 0.6184], ["Bi", "1c", 0.5, 0.5, 0.5], ["Bi", "2g", 0, 0.5, 0.8746], ["Sb", "1d", 0, 0, 0.5]], "relaxed_in": "r²SCAN+rVV10", "starting_structure": "a calculated one from the Alexandria database"}, "ground_state": {"method": "r²SCAN+rVV10", "program": "dft", "energy_above_hull_meV_per_atom": 65, "band_gap_eV": 0.0, "band_gap_with_spin_orbit_eV": 0.0, "magnetic_order": "none"}, "notes_on_the_results": {"notes": ["When HSE06 is made self-consistent with spin–orbit coupling, there is still no gap."]}, "run_times": {"this_property": ["HSE06 single point with band energies (10 atoms, 64 k-points, bands at 6 k-points): 42 s on 16 vCPUs (AMD EPYC).", "r²SCAN+SOC single point with band energies (10 atoms, 100 k-points, with a search for the band edges over many further k-points): 34 s on 16 vCPUs (AMD EPYC).", "HSE06+SOC single point with band energies (10 atoms, 64 k-points, bands at 1 k-point): 2.9 min on 32 vCPUs (AMD EPYC).", "r²SCAN single point, 2 runs (10 atoms): 10 s (75 k-points) and 25 s (384 k-points) on 4 vCPUs (AMD EPYC).", "r²SCAN single point with band energies (10 atoms, 192 k-points, bands at 93 k-points): 16 s on 16 vCPUs (AMD EPYC).", "Together these used 2.0 vCPU-hours."]}}